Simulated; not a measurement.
{"subject": "A step of wet etching: the Ge–Ge bond of GeH₃–GeH₃, attacked in water by water, helped by NH₃, with 3 further water molecules", "context": "The cluster is a free molecule that stands for one site of germanium, with no lattice to hold it. The etchant is met in ammonia and the SC-1 clean. Clusters and etchants are crossed systematically, so this needn't be a workable etch, and one step's rate isn't a film's etch rate.", "cluster_smiles": "[GeH3:1][GeH3:2]", "etchant_smiles": "[OH2:3].N", "numbered_atoms": "1 is the centre, 2 leaves it, and 3 or an atom like it attacks. Protons on N, O, S and halogens are free to move, so the names are of the starting forms.", "total_charge": 0, "method": {"search": "A learned potential (OrbMol-v2), with a correction for the solvent that we fitted to DFT, searched at random for the complexes, intermediates and saddles, with protons passing directly or by way of the other molecules. It kept only paths on which the named etchant breaks the named bond, though a water may bind the centre too, and which leave the cluster's other bonds whole. So an attack by another of the molecules, on another bond or on a capping group may be faster. Most of that search ran on a quicker network that we taught to copy the potential, which then refined the lowest. All structures are closed shells, so no path by way of radicals, or of the solid's own electrons and holes, was searched.", "structures_and_vibrations": "B3LYP-D4 in PySCF, in a C-PCM continuum of water with SMD's radii (but at least 2 Å for metals), then converged the lowest candidates, followed each saddle downhill to both its ends by relaxations in short steps, and gave the vibrations, by differences of its forces. Its basis is def2-SVP on H to F, and def2-TZVP on heavier atoms without the main groups' f functions, with diffuse functions on N, chalcogens and halogens. Every structure, vibration and energy here is from DFT or beyond. ", "energies": "Final energies are single points by PySCF, in the def2-TZVPD basis with density fitting, in SMD's continuum of water at 25 °C, with SMD18's radii for Br and I and at least 2 Å for each metal. Elements past Kr have def2's scalar-relativistic core potentials, and there is no other relativity, no spin–orbit coupling and no counterpoise correction. The second continuum is C-PCM, with 1.2 times the van der Waals radii (1.32 Å for H, and at least 2.4 Å for metals) and no surface tensions. The values in a vacuum are on the same structures. There most ions with two or more negative charges don't bind their last electrons, which only the basis holds in. CCSD(T) is a composite estimate of its basis limit in a vacuum, with ωB97M-V's solvation energy added: Hartree–Fock in quadruple zeta, MP2's correlation extrapolated from triple and quadruple zeta (both by PySCF), and Psi4's DLPNO-CCSD(T) less its local MP2 in triple zeta, with its normal cut-offs, but for a tight one on pairs and looser ones on triples. The bases are jun-cc-pV(n+d)Z for H, B to F and Al to Cl, cc-pwCVnZ for the d block, and aug-cc-pwCVnZ less its highest diffuse shell for the heavier p block, with core potentials from Cu on. The d block's outer cores and the heavier p block's d shells are correlated, and other cores are frozen. On 14 small reactions of ours, the local approximation was 0.014 eV (0.6% of their mean size) from canonical CCSD(T) on average, and at most 0.04 eV (3%), and bound every complex a little too weakly.", "charges_and_bond_orders": "Charges, Wiberg's bond orders (both in intrinsic atomic orbitals) and frontier levels are ωB97M-V's in SMD. Atoms are numbered by their lines in that point's own structure, and angles are in degrees.", "free_energies": "A free energy adds to each method's energy the zero-point and thermal terms of a rigid rotor and harmonic oscillator, with Grimme's free-rotor entropy for soft modes, at 1 mol/L. Each state is the lowest arrangement that was found for it, with no symmetry number or entropy of conformers, so values are for one bond. Changes of conformer and of hydrogen bonds, the moves of protons away from an intermediate's centre or within the reactants' and products' complexes, and a metal's uptake of water are all taken to be fast.", "barriers_and_rates": "The barrier is the largest rise in free energy along the path, from the separate reactants, their complex, or any intermediate that is reached before that rise's top. B3LYP-D4, with estimated thermal terms, judges which minima off the path are so reached. But where such a minimum seemed deep enough to raise the barrier, and its way in lay within about 30 kJ/mol of that top, ωB97M-V at 25 °C settles it for all methods. Every method's barrier is along the path that is lowest by ωB97M-V, which needn't be its own lowest. Rates are Eyring's, with no tunnelling or recrossing. The continuum is that of pure water at 25 °C at every temperature, which is a rough stand-in for a hot or concentrated bath, and its own entropy is counted in the energy. Bringing molecules together costs a gas's entropy here, so a barrier from the separate reactants probably grows too fast with temperature, by roughly 15 kJ/mol in 100 K, and these rates give no reliable activation energy."}, "known_errors": "These calculations missed their check against measurements, in every method. On 31 measured rates of molecules in water, ωB97M-V's barriers are 13 kJ/mol (17%) off on average, which is over a hundredfold in rate. It orders 49 of 53 clearly different pairs of molecules' rates rightly, but its differences are about as far off as the measured ones are large. Against 19 etch rates of Si, Ge and their compounds, each taken as one site's barrier, it's 27 kJ/mol (30%) off, and orders only 16 of 21 clear pairs rightly, so it doesn't predict selectivities. Its 22 activation energies are 30 kJ/mol (51%) too low on average. No molecule tested an oxidation, fluoride's attack on Si, or any bond of Si or Ge but Si–O, and nothing tested HfO₂, ZrO₂, a low-k film or any III–V compound but AlN. For bonds of Ge, ωB97M-V rightly makes SiGe slower than Si in TMAH, but with a barrier 40 kJ/mol (46%) too high. That of Ge in H₂O₂ is 57 (83%) too high, which wrongly makes it slower than Si there, though it really etches far faster. Water's own path also runs in such a bath, so a barrier above water's doesn't mean that this etchant slows the step. In our own tests, three new searches in place of the one, with an earlier and less thorough way of following them up, moved 102 barriers by 4 kJ/mol (6%) on average, 13 of them by over 10, and by at most 26. Converging and vibrating the structures again in a triple-zeta basis on every atom moved 21 smaller cases' barriers by 1.2 kJ/mol (1.4%) on average, and by at most 4. The forces leave out the grid's response. Adding it, on a finer grid, moved 34 structures' free energies by 0.3 kJ/mol on average (0.4% of a typical barrier), and by at most 3.", "separate_reactants": {"about": "The zero of every level is the cluster alone at 1 mol/L, and the etchant together with its waters at 1 mol/L, each in the continuum.", "cluster": {"centre": "Ge1", "centre's_charge": 0.27, "centre's_neighbours": [{"atoms": "Ge1–Ge2", "group": "GeH₃, which leaves", "length_ang": 2.433, "bond_order": 1.0, "charge": 0.27}, {"atoms": "Ge1–H3", "group": "H", "length_ang": 1.543, "bond_order": 0.97, "charge": -0.09, "angle_from_the_leaving_atom": 111}, {"atoms": "Ge1–H4", "group": "H", "length_ang": 1.543, "bond_order": 0.97, "charge": -0.09, "angle_from_the_leaving_atom": 111}, {"atoms": "Ge1–H5", "group": "H", "length_ang": 1.543, "bond_order": 0.97, "charge": -0.09, "angle_from_the_leaving_atom": 111}], "highest_filled_eV": -9.832, "lowest_empty_eV": 1.434}, "etchant_with_its_waters": {"molecules": "NH₃ + 4 H₂O", "highest_filled_eV": -10.638, "imaginary_modes_counted_as_real_per_cm": ["34i"]}}, "mechanism": "direct: no adduct of the new group was found to lie on the path", "lowest_path_found": [{"point": "the reactants' complex", "molecules": "Ge₂H₆ + NH₃ + 4 H₂O", "free_energy_at_25_C_kJ_per_mol": {"ωB97M-V": 25.7, "PBE0-D3(BJ)": 23.3, "r²SCAN-D4": 25.9, "LC-ωPBE-D3(BJ)": 24.2, "ωB97M-V in C-PCM": 38.7}, "energy_without_thermal_terms_by_ωB97M-V_kJ_per_mol": -23.9, "centre": "Ge1", "centre's_charge": 0.27, "centre's_neighbours": [{"atoms": "Ge1–Ge2", "group": "GeH₃, which leaves", "length_ang": 2.433, "bond_order": 1.0, "charge": 0.26}, {"atoms": "Ge1–H8", "group": "H", "length_ang": 1.543, "bond_order": 0.97, "charge": -0.08, "angle_from_the_leaving_atom": 111}, {"atoms": "Ge1–H9", "group": "H", "length_ang": 1.544, "bond_order": 0.96, "charge": -0.09, "angle_from_the_leaving_atom": 111}, {"atoms": "Ge1–H10", "group": "H", "length_ang": 1.543, "bond_order": 0.97, "charge": -0.09, "angle_from_the_leaving_atom": 111}], "imaginary_modes_counted_as_real_per_cm": ["21i", "14i"]}, {"point": "saddle 1", "what": "Between the two ends of its descents, Ge1–O6 forms, Ge1–Ge2 breaks and H19 moves from O6 to O5.", "unstable_mode_per_cm": "48i", "that_mode_mostly_changes": ["Ge1–Ge2"], "free_energy_at_25_C_kJ_per_mol": {"ωB97M-V": 122.3, "PBE0-D3(BJ)": 120.9, "r²SCAN-D4": 119.8, "LC-ωPBE-D3(BJ)": 134.9, "ωB97M-V in C-PCM": 126.5}, "energy_without_thermal_terms_by_ωB97M-V_kJ_per_mol": 69.4, "centre": "Ge1", "centre's_charge": 0.71, "centre's_neighbours": [{"atoms": "Ge1–Ge2", "group": "GeH₃, which leaves", "length_ang": 3.26, "bond_order": 0.24, "charge": -0.35}, {"atoms": "Ge1–O6", "group": "OH", "length_ang": 1.899, "bond_order": 0.6, "charge": -0.88, "hydrogen_bonds_accepted": 1, "angle_from_the_leaving_atom": 177}, {"atoms": "Ge1–H8", "group": "H", "length_ang": 1.53, "bond_order": 0.93, "charge": -0.11, "angle_from_the_leaving_atom": 78}, {"atoms": "Ge1–H9", "group": "H", "length_ang": 1.525, "bond_order": 0.95, "charge": -0.1, "angle_from_the_leaving_atom": 80}, {"atoms": "Ge1–H10", "group": "H", "length_ang": 1.532, "bond_order": 0.94, "charge": -0.09, "angle_from_the_leaving_atom": 79}]}, {"point": "intermediate 1", "what": "an intermediate with the bond broken and a new group on the centre", "molecules": "GeH₄O + GeH₃⁻ + NH₄⁺ + 3 H₂O", "free_energy_at_25_C_kJ_per_mol": {"ωB97M-V": 111.4, "PBE0-D3(BJ)": 109.1, "r²SCAN-D4": 105.8, "LC-ωPBE-D3(BJ)": 125.1, "ωB97M-V in C-PCM": 116.9}, "energy_without_thermal_terms_by_ωB97M-V_kJ_per_mol": 57.7, "centre": "Ge1", "centre's_charge": 0.81, "centre's_neighbours": [{"atoms": "Ge1–Ge2", "group": "GeH₃, which leaves", "length_ang": 4.501, "bond_order": 0, "charge": -0.39}, {"atoms": "Ge1–O5", "group": "OH", "length_ang": 1.832, "bond_order": 0.71, "charge": -0.81, "hydrogen_bonds_accepted": 2, "angle_from_the_leaving_atom": 41}, {"atoms": "Ge1–H8", "group": "H", "length_ang": 1.537, "bond_order": 0.94, "charge": -0.11, "angle_from_the_leaving_atom": 86}, {"atoms": "Ge1–H9", "group": "H", "length_ang": 1.537, "bond_order": 0.94, "charge": -0.11, "angle_from_the_leaving_atom": 86}, {"atoms": "Ge1–H10", "group": "H", "length_ang": 1.533, "bond_order": 0.96, "charge": -0.1, "angle_from_the_leaving_atom": 144}]}, {"point": "saddle 2", "what": "Between the two ends of its descents, H19 moves from O5 to Ge2.", "unstable_mode_per_cm": "1342i", "that_mode_mostly_changes": ["O5–H19", "Ge2–H19"], "free_energy_at_25_C_kJ_per_mol": {"ωB97M-V": 139.0, "PBE0-D3(BJ)": 127.5, "r²SCAN-D4": 115.5, "LC-ωPBE-D3(BJ)": 140.5, "ωB97M-V in C-PCM": 138.9}, "energy_without_thermal_terms_by_ωB97M-V_kJ_per_mol": 96.1, "centre": "Ge1", "centre's_charge": 0.79, "centre's_neighbours": [{"atoms": "Ge1–Ge2", "group": "GeH₄, which leaves", "length_ang": 4.215, "bond_order": 0, "charge": -0.05}, {"atoms": "Ge1–O5", "group": "O", "length_ang": 1.795, "bond_order": 0.81, "charge": -0.9, "hydrogen_bonds_accepted": 3, "angle_from_the_leaving_atom": 41}, {"atoms": "Ge1–H8", "group": "H", "length_ang": 1.545, "bond_order": 0.93, "charge": -0.13, "angle_from_the_leaving_atom": 67}, {"atoms": "Ge1–H9", "group": "H", "length_ang": 1.544, "bond_order": 0.93, "charge": -0.13, "angle_from_the_leaving_atom": 123}, {"atoms": "Ge1–H10", "group": "H", "length_ang": 1.544, "bond_order": 0.93, "charge": -0.13, "angle_from_the_leaving_atom": 124}], "other_changing_bonds": [{"atoms": "Ge2–H19", "length_ang": 1.778, "bond_order": 0.62}, {"atoms": "O5–H19", "length_ang": 1.32, "bond_order": 0.33}]}, {"point": "the products' complex", "molecules": "GeH₄O + GeH₄ + NH₃ + 3 H₂O", "free_energy_at_25_C_kJ_per_mol": {"ωB97M-V": 40.5, "PBE0-D3(BJ)": 49.6, "r²SCAN-D4": 41.8, "LC-ωPBE-D3(BJ)": 40.6, "ωB97M-V in C-PCM": 46.9}, "energy_without_thermal_terms_by_ωB97M-V_kJ_per_mol": -0.8, "centre": "Ge1", "centre's_charge": 0.81, "centre's_neighbours": [{"atoms": "Ge1–Ge2", "group": "GeH₄, which leaves", "length_ang": 4.219, "bond_order": 0, "charge": 0.38}, {"atoms": "Ge1–O7", "group": "OH", "length_ang": 1.82, "bond_order": 0.74, "charge": -0.84, "hydrogen_bonds_accepted": 2}, {"atoms": "Ge1–H8", "group": "H", "length_ang": 1.535, "bond_order": 0.95, "charge": -0.1}, {"atoms": "Ge1–H9", "group": "H", "length_ang": 1.536, "bond_order": 0.94, "charge": -0.11}, {"atoms": "Ge1–H10", "group": "H", "length_ang": 1.539, "bond_order": 0.94, "charge": -0.11}]}], "barrier": {"at_25_C_kJ_per_mol": {"ωB97M-V": 139.0, "PBE0-D3(BJ)": 127.5, "r²SCAN-D4": 119.8, "LC-ωPBE-D3(BJ)": 140.5, "ωB97M-V in C-PCM": 138.9}, "range_over_the_methods_kJ_per_mol": 20.7, "that_range_as_percent_of_ωB97M-V's_barrier": 15, "by_ωB97M-V_it_runs": "from the separate reactants to saddle 2", "its_parts_by_ωB97M-V_kJ_per_mol": {"energy_in_a_vacuum": 98.9, "the_continuum": -2.8, "zero_point_energy": -7.3, "thermal_enthalpy": -0.8, "minus_T_times_entropy": 51.0}, "the_same_rise_by_the_structures'_B3LYP-D4_kJ_per_mol": 134.3}, "rates": [{"celsius": 25, "barrier_by_ωB97M-V_kJ_per_mol": 139.0, "log10_of_the_rate_per_second_with_1_mol_per_L_of_etchant": {"ωB97M-V": -11.6, "PBE0-D3(BJ)": -9.5, "r²SCAN-D4": -8.2, "LC-ωPBE-D3(BJ)": -11.8, "ωB97M-V in C-PCM": -11.5}, "log10_of_the_dilute_rate_constant_from_the_separate_reactants_by_ωB97M-V_L_per_mol_s": -11.6}, {"celsius": 80, "barrier_by_ωB97M-V_kJ_per_mol": 149.2, "log10_of_the_rate_per_second_with_1_mol_per_L_of_etchant": {"ωB97M-V": -9.2, "PBE0-D3(BJ)": -7.5, "r²SCAN-D4": -6.2, "LC-ωPBE-D3(BJ)": -9.4, "ωB97M-V in C-PCM": -9.2}}], "net_reaction": {"about": "That bond's reaction with the neutral reagent, between separate molecules in the continuum with no explicit water, each at 1 mol/L but for water, which is pure. Against eight measured equilibria, ωB97M-V's net reactions are 28 kJ/mol (109%) too favourable for the four in which HF replaces a borate's OH, and 6 (47%) off on average for the rest.", "smiles": "O + [GeH3][GeH3] >> [GeH4] + [OH][GeH3]", "free_energy_at_25_C_kJ_per_mol": {"ωB97M-V": 3.9, "PBE0-D3(BJ)": 15.5, "r²SCAN-D4": 6.5, "LC-ωPBE-D3(BJ)": 7.5, "CCSD(T)": 9.5, "ωB97M-V in C-PCM": 4.6}, "energy_without_thermal_terms_by_ωB97M-V_kJ_per_mol": 20.7}, "starts_in_the_search": 10085, "series": ["Ge–GeH₃, with H or GeH₃ on the centre, in which what changes is the number of GeH₃ groups on the centre", "Ge–GeH₃, with H or OH on the centre, in which what changes is the number of OH groups on the centre", "Ge–GeH₃, with H or F on the centre, in which what changes is the number of F groups on the centre", "MH₃–M′H₃, in which what changes is the elements M and M′", "GeH₃–GeH₃ with each etchant"], "structures_ang": {"the separate cluster": ["Ge -0.333 -0.964 0.664", "Ge 0.333 0.964 -0.664", "H 0.904 -1.778 1.098", "H -1.261 -1.890 -0.148", "H -1.086 -0.516 1.933", "H -0.903 1.782 -1.091", "H 1.267 1.886 0.146", "H 1.079 0.516 -1.937"], "the reactants' complex": ["Ge -2.711 -0.929 0.425", "Ge -1.639 1.220 0.814", "O 2.892 1.532 0.004", "N -0.386 -0.133 -2.743", "O 1.730 -0.742 -1.167", "O 1.137 -1.466 1.401", "O 1.820 0.921 2.570", "H -4.035 -1.023 1.213", "H -1.807 -2.095 0.877", "H -3.025 -1.125 -1.073", "H -1.294 1.387 2.309", "H -0.343 1.358 -0.003", "H -2.593 2.365 0.412", "H 2.555 1.422 0.919", "H 2.521 0.757 -0.472", "H -0.257 -0.341 -3.736", "H -1.235 -0.621 -2.446", "H -0.588 0.867 -2.674", "H 0.944 -0.537 -1.780", "H 2.297 -1.355 -1.658", "H 0.193 -1.682 1.444", "H 1.307 -1.259 0.447", "H 1.005 1.429 2.703", "H 1.511 0.049 2.216"], "saddle 1": ["Ge -1.093 -1.262 0.730", "Ge 1.291 -3.140 -0.461", "O 1.245 2.102 1.398", "N 1.667 0.539 -0.926", "O -1.417 2.274 0.670", "O -2.408 -0.091 1.443", "O -0.653 1.798 -1.945", "H -1.184 -0.960 -0.767", "H 0.096 -0.686 1.492", "H -1.571 -2.654 1.153", "H 0.759 -4.174 -1.559", "H 2.710 -2.913 -1.172", "H 1.822 -4.258 0.552", "H 1.302 1.624 2.239", "H 0.277 2.206 1.229", "H 0.846 0.908 -1.459", "H 2.536 0.721 -1.438", "H 1.674 1.037 -0.006", "H -1.886 1.454 0.996", "H -1.972 3.026 0.927", "H -3.285 -0.275 1.072", "H 1.562 -0.479 -0.776", "H -1.015 2.005 -1.049", "H -1.302 1.199 -2.344"], "intermediate 1": ["Ge 0.234 0.529 3.318", "Ge 1.287 2.050 -0.785", "O 0.785 -2.330 0.542", "N 0.644 -1.419 -2.116", "O 0.007 0.060 1.562", "O -1.618 0.260 -2.144", "O -2.439 -0.275 0.424", "H -0.425 1.902 3.527", "H 1.743 0.568 3.604", "H -0.483 -0.591 4.079", "H 2.178 1.279 -1.874", "H 0.152 2.465 -1.847", "H 2.083 3.430 -0.916", "H 0.098 -2.981 0.754", "H 0.494 -1.493 0.988", "H 1.453 -0.805 -2.275", "H 0.638 -2.163 -2.820", "H -0.230 -0.841 -2.187", "H 0.441 0.716 0.937", "H -1.588 -0.127 0.910", "H -1.141 1.108 -2.086", "H -1.968 0.109 -1.230", "H -3.054 0.380 0.787", "H 0.708 -1.830 -1.153"], "saddle 2": ["Ge -2.498 1.256 -1.596", "Ge -1.084 -1.930 0.774", "O 2.425 -1.317 -0.404", "N 1.877 0.178 1.916", "O -0.978 0.738 -0.795", "O 0.206 2.218 1.010", "O 1.199 0.313 -2.198", "H -3.586 0.201 -1.300", "H -2.255 1.357 -3.117", "H -2.922 2.629 -1.032", "H -0.151 -3.071 0.222", "H -2.430 -2.717 0.964", "H -0.580 -1.843 2.261", "H 1.253 0.977 1.631", "H 1.862 -2.103 -0.329", "H 1.380 -0.417 2.587", "H 2.732 0.537 2.353", "H 2.121 -0.393 1.067", "H -1.077 -0.404 -0.139", "H 0.952 -0.125 -3.025", "H 1.989 -0.764 -1.105", "H -0.307 1.696 0.314", "H 0.328 0.488 -1.718", "H -0.456 2.498 1.660"], "the products' complex": ["Ge 0.754 0.473 2.374", "Ge 2.860 -0.602 -1.121", "O -2.921 2.045 -1.542", "N -0.304 -2.426 0.120", "O -2.988 0.826 1.033", "O -0.218 1.776 -1.212", "O -0.301 0.139 0.929", "H 1.375 1.853 2.115", "H 1.810 -0.641 2.452", "H -0.154 0.485 3.616", "H 2.854 0.674 -0.265", "H 2.769 -1.836 -0.209", "H 1.661 -0.585 -2.085", "H -3.231 1.446 -2.237", "H 4.165 -0.665 -1.937", "H -2.037 0.568 1.059", "H -0.160 -2.479 -0.891", "H 0.446 -2.972 0.550", "H -1.179 -2.915 0.321", "H -3.083 1.248 0.153", "H -0.191 1.160 -0.431", "H -1.935 1.942 -1.536", "H 0.299 1.327 -1.898", "H -0.292 -0.841 0.643"]}, "run_times": ["search by a learned potential (OrbMol-v2) plus a model of solvation (24 atoms): 647 s on 32 vCPUs (AMD EPYC).", "convergence of saddles, with the descents to their ends, by B3LYP-D4 in C-PCM water, in PySCF, 2 runs (24 atoms): 614 to 1,482 s each on 8 vCPUs (Intel Xeon).", "relaxation of the lowest candidates by B3LYP-D4 in C-PCM water, in PySCF, 3 runs (24 atoms): 317 to 347 s each on 8 vCPUs (AMD EPYC, Intel Xeon).", "vibrations by B3LYP-D4 in C-PCM water, in PySCF, 5 runs (24 atoms): 511 to 928 s each on 16 vCPUs (AMD EPYC, Intel Xeon).", "search by a learned potential (OrbMol-v2) plus a model of solvation, 4 runs (3 to 8 atoms): 10 to 21 s each on 4 vCPUs (AMD EPYC).", "relaxation of the lowest candidates by B3LYP-D4 in C-PCM water, in PySCF, 5 runs (3 to 16 atoms): 17 to 155 s each on 4 vCPUs (AMD EPYC).", "vibrations by B3LYP-D4 in C-PCM water, in PySCF, 5 runs (3 to 16 atoms): 7 to 267 s each on 4 vCPUs (AMD EPYC).", "search by a learned potential (OrbMol-v2) plus a model of solvation (16 atoms): 433 s on 16 vCPUs (AMD EPYC).", "def2-TZVPD single points in PySCF, in four functionals in SMD water, and in ωB97M-V also in C-PCM and a vacuum, 10 runs (3 to 24 atoms): 18 to 838 s each on 4 vCPUs (AMD EPYC, Intel Xeon)."]}